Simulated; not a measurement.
{"formula": "LiDyW2O8", "space_group": "P2/c", "property": "shifts of the vibrations at Γ with pressure", "method": {"name": "harmonic modes at Γ, from force constants by perturbation theory in r²SCAN, in cells with 2% less and more volume, with the shape and atoms relaxed", "program": "Our DFT code, with our own scripts for the modes and their slopes", "known_error": "In our tests on 14 insulators without moments, half of 62 measured slopes, all under 10 cm⁻¹ per GPa, were met within 0.4, and nine in ten within 1.1."}, "notes": ["A Grüneisen parameter is −d ln ν/d ln V, and a slope is that times the frequency over the bulk modulus, both at zero pressure and 0 K.", "A line whose frequency is imaginary or zero is given no shift.", "Under 50 cm⁻¹ neither a Grüneisen parameter nor a slope counts as a value, since a small error in the forces can change them much.", "In our tests, two codes' Grüneisen parameters differed by up to 0.15 for lines above 170 cm⁻¹, and mostly by up to 0.4 for those from 90 to 150, and none under 90 was compared. For a line near 90 cm⁻¹ that pressure softens fast, they were −5.9 and −4.4.", "Polar modes are taken at their transverse frequencies.", "The cell's angles change too, so the axes' changes needn't add up to the volume's.", "A negative frequency is an imaginary one.", "Our tests of these vibrations against measurement had no crystal with a partly filled 4f shell in the core.", "The values leave out spin–orbit coupling.", "The remaining notes are on the crystal's structure and ground state.", "Dy is calculated as trivalent, with its 4f electrons held in the core, so their moment and levels are left out. Its PAW file is pslibrary's, regenerated with an added f projector that was set by agreement with VASP.", "The gap in r²SCAN is usually too narrow, but the 4f levels that are left out, above all Pr's and Tb's, can really lie inside a wide gap, and make the real one narrower still.", "The ground state's values with spin–orbit coupling are our DFT code's without it, plus the changes that VASP finds in r²SCAN, since our DFT code can't add it with our PAW files that hold 4f electrons in the core."], "caution": "Some of these results are doubtful; see the notes after them.", "values": {"highest_mode_slope_cm-1_per_GPa": 4.1, "highest_mode_gruneisen_parameter": 0.35, "least_gruneisen_parameter_of_modes_from_50_cm-1": null, "modes": [{"frequency_cm-1": -12, "symmetry": "Bu", "allowed_in": "infrared", "gruneisen_parameter": null, "slope_cm-1_per_GPa": null, "kinetic_energy_and_motion": "W 47%, O 34%, Dy 19%; shifts W₂O₈ groups"}, {"frequency_cm-1": 40, "symmetry": "Au", "allowed_in": "infrared", "gruneisen_parameter": null, "slope_cm-1_per_GPa": null, "kinetic_energy_and_motion": "W 60%, O 25%, Dy 15%; shifts W₂O₈ groups"}, {"frequency_cm-1": 69, "symmetry": "Bg", "allowed_in": "Raman", "gruneisen_parameter": 1.0, "slope_cm-1_per_GPa": 0.9, "kinetic_energy_and_motion": "Dy 51%, W 36%"}, {"frequency_cm-1": 77, "symmetry": "Ag", "allowed_in": "Raman", "gruneisen_parameter": null, "slope_cm-1_per_GPa": null, "kinetic_energy_and_motion": "Dy 75%, W 17%"}, {"frequency_cm-1": 105, "symmetry": "Ag", "allowed_in": "Raman", "gruneisen_parameter": -0.3, "slope_cm-1_per_GPa": -0.3, "kinetic_energy_and_motion": "W 84%; turns W₂O₈ groups"}, {"frequency_cm-1": 106, "symmetry": "Bu", "allowed_in": "infrared", "gruneisen_parameter": -0.6, "slope_cm-1_per_GPa": -0.8, "kinetic_energy_and_motion": "W 40%, Dy 38%, O 22%"}, {"frequency_cm-1": 114, "symmetry": "Bg", "allowed_in": "Raman", "gruneisen_parameter": -0.7, "slope_cm-1_per_GPa": -0.9, "kinetic_energy_and_motion": "W 50%, Dy 36%"}, {"frequency_cm-1": 114, "symmetry": "Au", "allowed_in": "infrared", "gruneisen_parameter": 1.1, "slope_cm-1_per_GPa": 1.5, "kinetic_energy_and_motion": "W 60%, O 22%; shifts W₂O₈ groups"}, {"frequency_cm-1": 129, "symmetry": "Au", "allowed_in": "infrared", "gruneisen_parameter": 1.5, "slope_cm-1_per_GPa": 2.4, "kinetic_energy_and_motion": "W 49%, Dy 40%; shifts W₂O₈ groups"}, {"frequency_cm-1": 138, "symmetry": "Bg", "allowed_in": "Raman", "gruneisen_parameter": 0.9, "slope_cm-1_per_GPa": 1.6, "kinetic_energy_and_motion": "W 54%, O 35%"}, {"frequency_cm-1": 144, "symmetry": "Bg", "allowed_in": "Raman", "gruneisen_parameter": 1.8, "slope_cm-1_per_GPa": 3.3, "kinetic_energy_and_motion": "Dy 40%, O 32%, W 26%"}, {"frequency_cm-1": 145, "symmetry": "Ag", "allowed_in": "Raman", "gruneisen_parameter": -0.2, "slope_cm-1_per_GPa": -0.3, "kinetic_energy_and_motion": "O 52%, Li 29%, W 17%"}, {"frequency_cm-1": 156, "symmetry": "Bu", "allowed_in": "infrared", "gruneisen_parameter": 2.2, "slope_cm-1_per_GPa": 4.3, "kinetic_energy_and_motion": "Dy 66%, W 19%, O 15%"}, {"frequency_cm-1": 156, "symmetry": "Ag", "allowed_in": "Raman", "gruneisen_parameter": 1.3, "slope_cm-1_per_GPa": 2.5, "kinetic_energy_and_motion": "W 52%, O 40%; turns W₂O₈ groups"}, {"frequency_cm-1": 179, "symmetry": "Bg", "allowed_in": "Raman", "gruneisen_parameter": 3.1, "slope_cm-1_per_GPa": 6.9, "kinetic_energy_and_motion": "O 47%, Dy 43%"}, {"frequency_cm-1": 202, "symmetry": "Au", "allowed_in": "infrared", "gruneisen_parameter": -1.48, "slope_cm-1_per_GPa": -3.7, "kinetic_energy_and_motion": "Li 74%, O 19%"}, {"frequency_cm-1": 207, "symmetry": "Bg", "allowed_in": "Raman", "gruneisen_parameter": -0.54, "slope_cm-1_per_GPa": -1.4, "kinetic_energy_and_motion": "O 61%, W 38%"}, {"frequency_cm-1": 208, "symmetry": "Ag", "allowed_in": "Raman", "gruneisen_parameter": -1.22, "slope_cm-1_per_GPa": -3.2, "kinetic_energy_and_motion": "O 50%, Li 25%, W 21%"}, {"frequency_cm-1": 216, "symmetry": "Bu", "allowed_in": "infrared", "gruneisen_parameter": -0.57, "slope_cm-1_per_GPa": -1.5, "kinetic_energy_and_motion": "O 77%; bends W₂O₈ groups"}, {"frequency_cm-1": 229, "symmetry": "Bg", "allowed_in": "Raman", "gruneisen_parameter": -0.17, "slope_cm-1_per_GPa": -0.5, "kinetic_energy_and_motion": "W 43%, O 41%; bends W₂O₈ groups"}, {"frequency_cm-1": 230, "symmetry": "Ag", "allowed_in": "Raman", "gruneisen_parameter": 0.15, "slope_cm-1_per_GPa": 0.4, "kinetic_energy_and_motion": "W 69%, O 28%; bends W₂O₈ groups"}, {"frequency_cm-1": 230, "symmetry": "Au", "allowed_in": "infrared", "gruneisen_parameter": 0.53, "slope_cm-1_per_GPa": 1.5, "kinetic_energy_and_motion": "O 81%; bends W₂O₈ groups"}, {"frequency_cm-1": 243, "symmetry": "Bu", "allowed_in": "infrared", "gruneisen_parameter": -1.37, "slope_cm-1_per_GPa": -4.2, "kinetic_energy_and_motion": "O 69%, Li 17%; bends W₂O₈ groups"}, {"frequency_cm-1": 247, "symmetry": "Ag", "allowed_in": "Raman", "gruneisen_parameter": -0.58, "slope_cm-1_per_GPa": -1.8, "kinetic_energy_and_motion": "O 56%, Li 37%"}, {"frequency_cm-1": 251, "symmetry": "Bu", "allowed_in": "infrared", "gruneisen_parameter": 1.08, "slope_cm-1_per_GPa": 3.4, "kinetic_energy_and_motion": "O 92%; bends W₂O₈ groups"}, {"frequency_cm-1": 265, "symmetry": "Au", "allowed_in": "infrared", "gruneisen_parameter": -0.42, "slope_cm-1_per_GPa": -1.4, "kinetic_energy_and_motion": "O 92%; bends W₂O₈ groups"}, {"frequency_cm-1": 273, "symmetry": "Au", "allowed_in": "infrared", "gruneisen_parameter": -0.23, "slope_cm-1_per_GPa": -0.8, "kinetic_energy_and_motion": "O 94%; bends W₂O₈ groups"}, {"frequency_cm-1": 278, "symmetry": "Bg", "allowed_in": "Raman", "gruneisen_parameter": 0.12, "slope_cm-1_per_GPa": 0.4, "kinetic_energy_and_motion": "O 93%; bends W₂O₈ groups"}, {"frequency_cm-1": 285, "symmetry": "Bu", "allowed_in": "infrared", "gruneisen_parameter": -1.61, "slope_cm-1_per_GPa": -5.7, "kinetic_energy_and_motion": "O 56%, Li 31%; bends W₂O₈ groups"}, {"frequency_cm-1": 287, "symmetry": "Ag", "allowed_in": "Raman", "gruneisen_parameter": 1.16, "slope_cm-1_per_GPa": 4.1, "kinetic_energy_and_motion": "O 89%"}, {"frequency_cm-1": 297, "symmetry": "Bu", "allowed_in": "infrared", "gruneisen_parameter": -2.39, "slope_cm-1_per_GPa": -8.8, "kinetic_energy_and_motion": "O 48%, Li 48%"}, {"frequency_cm-1": 301, "symmetry": "Bg", "allowed_in": "Raman", "gruneisen_parameter": 0.2, "slope_cm-1_per_GPa": 0.8, "kinetic_energy_and_motion": "O 95%; bends W₂O₈ groups"}, {"frequency_cm-1": 307, "symmetry": "Bg", "allowed_in": "Raman", "gruneisen_parameter": -4.21, "slope_cm-1_per_GPa": -16.1, "kinetic_energy_and_motion": "Li 78%"}, {"frequency_cm-1": 315, "symmetry": "Ag", "allowed_in": "Raman", "gruneisen_parameter": -0.96, "slope_cm-1_per_GPa": -3.8, "kinetic_energy_and_motion": "O 98%; bends W₂O₈ groups"}, {"frequency_cm-1": 326, "symmetry": "Bu", "allowed_in": "infrared", "gruneisen_parameter": 3.69, "slope_cm-1_per_GPa": 15.0, "kinetic_energy_and_motion": "Li 58%, O 32%"}, {"frequency_cm-1": 331, "symmetry": "Au", "allowed_in": "infrared", "gruneisen_parameter": 0.82, "slope_cm-1_per_GPa": 3.4, "kinetic_energy_and_motion": "O 87%; bends W₂O₈ groups"}, {"frequency_cm-1": 348, "symmetry": "Bg", "allowed_in": "Raman", "gruneisen_parameter": 0.96, "slope_cm-1_per_GPa": 4.2, "kinetic_energy_and_motion": "O 89%; bends W₂O₈ groups"}, {"frequency_cm-1": 351, "symmetry": "Au", "allowed_in": "infrared", "gruneisen_parameter": 0.08, "slope_cm-1_per_GPa": 0.3, "kinetic_energy_and_motion": "O 86%; bends W₂O₈ groups"}, {"frequency_cm-1": 351, "symmetry": "Bg", "allowed_in": "Raman", "gruneisen_parameter": 4.53, "slope_cm-1_per_GPa": 19.8, "kinetic_energy_and_motion": "Li 80%, O 16%"}, {"frequency_cm-1": 369, "symmetry": "Bu", "allowed_in": "infrared", "gruneisen_parameter": 2.78, "slope_cm-1_per_GPa": 12.8, "kinetic_energy_and_motion": "O 58%, Li 34%; bends W₂O₈ groups"}, {"frequency_cm-1": 369, "symmetry": "Ag", "allowed_in": "Raman", "gruneisen_parameter": 0.84, "slope_cm-1_per_GPa": 3.9, "kinetic_energy_and_motion": "O 94%; bends W₂O₈ groups"}, {"frequency_cm-1": 383, "symmetry": "Bu", "allowed_in": "infrared", "gruneisen_parameter": 0.24, "slope_cm-1_per_GPa": 1.1, "kinetic_energy_and_motion": "O 96%; bends W₂O₈ groups"}, {"frequency_cm-1": 385, "symmetry": "Au", "allowed_in": "infrared", "gruneisen_parameter": 0.27, "slope_cm-1_per_GPa": 1.3, "kinetic_energy_and_motion": "O 97%; bends W₂O₈ groups"}, {"frequency_cm-1": 432, "symmetry": "Ag", "allowed_in": "Raman", "gruneisen_parameter": 1.0, "slope_cm-1_per_GPa": 5.4, "kinetic_energy_and_motion": "O 96%; bends W₂O₈ groups"}, {"frequency_cm-1": 437, "symmetry": "Bu", "allowed_in": "infrared", "gruneisen_parameter": 1.09, "slope_cm-1_per_GPa": 5.9, "kinetic_energy_and_motion": "O 97%; bends W₂O₈ groups"}, {"frequency_cm-1": 438, "symmetry": "Bg", "allowed_in": "Raman", "gruneisen_parameter": 1.32, "slope_cm-1_per_GPa": 7.2, "kinetic_energy_and_motion": "O 75%, Li 18%; bends W₂O₈ groups"}, {"frequency_cm-1": 459, "symmetry": "Au", "allowed_in": "infrared", "gruneisen_parameter": 1.13, "slope_cm-1_per_GPa": 6.5, "kinetic_energy_and_motion": "O 97%; bends W₂O₈ groups"}, {"frequency_cm-1": 464, "symmetry": "Bu", "allowed_in": "infrared", "gruneisen_parameter": 0.75, "slope_cm-1_per_GPa": 4.4, "kinetic_energy_and_motion": "O 93%; stretches W–O"}, {"frequency_cm-1": 482, "symmetry": "Bg", "allowed_in": "Raman", "gruneisen_parameter": 0.59, "slope_cm-1_per_GPa": 3.5, "kinetic_energy_and_motion": "O 98%; bends W₂O₈ groups"}, {"frequency_cm-1": 488, "symmetry": "Ag", "allowed_in": "Raman", "gruneisen_parameter": 0.85, "slope_cm-1_per_GPa": 5.2, "kinetic_energy_and_motion": "O 99%; bends W₂O₈ groups"}, {"frequency_cm-1": 513, "symmetry": "Au", "allowed_in": "infrared", "gruneisen_parameter": 0.49, "slope_cm-1_per_GPa": 3.2, "kinetic_energy_and_motion": "O 96%; stretches W–O"}, {"frequency_cm-1": 551, "symmetry": "Bg", "allowed_in": "Raman", "gruneisen_parameter": 0.73, "slope_cm-1_per_GPa": 5.0, "kinetic_energy_and_motion": "O 100%; stretches W–O antisymmetrically"}, {"frequency_cm-1": 555, "symmetry": "Ag", "allowed_in": "Raman", "gruneisen_parameter": 0.72, "slope_cm-1_per_GPa": 5.0, "kinetic_energy_and_motion": "O 100%; stretches W–O antisymmetrically"}, {"frequency_cm-1": 576, "symmetry": "Bu", "allowed_in": "infrared", "gruneisen_parameter": 1.11, "slope_cm-1_per_GPa": 8.0, "kinetic_energy_and_motion": "O 91%; stretches W–O"}, {"frequency_cm-1": 613, "symmetry": "Au", "allowed_in": "infrared", "gruneisen_parameter": 1.38, "slope_cm-1_per_GPa": 10.5, "kinetic_energy_and_motion": "O 93%; stretches W–O"}, {"frequency_cm-1": 704, "symmetry": "Bg", "allowed_in": "Raman", "gruneisen_parameter": 0.91, "slope_cm-1_per_GPa": 8.0, "kinetic_energy_and_motion": "O 97%; stretches W–O"}, {"frequency_cm-1": 705, "symmetry": "Ag", "allowed_in": "Raman", "gruneisen_parameter": 0.92, "slope_cm-1_per_GPa": 8.1, "kinetic_energy_and_motion": "O 98%; stretches W–O"}, {"frequency_cm-1": 716, "symmetry": "Bu", "allowed_in": "infrared", "gruneisen_parameter": 0.03, "slope_cm-1_per_GPa": 0.2, "kinetic_energy_and_motion": "O 93%; stretches W–O antisymmetrically"}, {"frequency_cm-1": 718, "symmetry": "Au", "allowed_in": "infrared", "gruneisen_parameter": -0.24, "slope_cm-1_per_GPa": -2.1, "kinetic_energy_and_motion": "O 93%; stretches W–O antisymmetrically"}, {"frequency_cm-1": 718, "symmetry": "Bg", "allowed_in": "Raman", "gruneisen_parameter": 0.24, "slope_cm-1_per_GPa": 2.2, "kinetic_energy_and_motion": "O 94%; stretches W–O"}, {"frequency_cm-1": 734, "symmetry": "Ag", "allowed_in": "Raman", "gruneisen_parameter": 0.08, "slope_cm-1_per_GPa": 0.7, "kinetic_energy_and_motion": "O 95%; stretches W–O"}, {"frequency_cm-1": 793, "symmetry": "Ag", "allowed_in": "Raman", "gruneisen_parameter": 0.27, "slope_cm-1_per_GPa": 2.7, "kinetic_energy_and_motion": "O 90%; stretches W–O antisymmetrically"}, {"frequency_cm-1": 793, "symmetry": "Bu", "allowed_in": "infrared", "gruneisen_parameter": 0.53, "slope_cm-1_per_GPa": 5.2, "kinetic_energy_and_motion": "O 89%; stretches W–O antisymmetrically"}, {"frequency_cm-1": 798, "symmetry": "Bg", "allowed_in": "Raman", "gruneisen_parameter": 0.59, "slope_cm-1_per_GPa": 5.9, "kinetic_energy_and_motion": "O 90%; stretches W–O antisymmetrically"}, {"frequency_cm-1": 887, "symmetry": "Au", "allowed_in": "infrared", "gruneisen_parameter": 0.21, "slope_cm-1_per_GPa": 2.4, "kinetic_energy_and_motion": "O 99%; stretches W–O"}, {"frequency_cm-1": 893, "symmetry": "Bu", "allowed_in": "infrared", "gruneisen_parameter": 0.39, "slope_cm-1_per_GPa": 4.3, "kinetic_energy_and_motion": "O 99%; stretches W–O"}, {"frequency_cm-1": 907, "symmetry": "Bg", "allowed_in": "Raman", "gruneisen_parameter": 0.3, "slope_cm-1_per_GPa": 3.5, "kinetic_energy_and_motion": "O 96%; stretches W–O"}, {"frequency_cm-1": 921, "symmetry": "Ag", "allowed_in": "Raman", "gruneisen_parameter": 0.29, "slope_cm-1_per_GPa": 3.3, "kinetic_energy_and_motion": "O 96%; stretches W–O"}, {"frequency_cm-1": 922, "symmetry": "Au", "allowed_in": "infrared", "gruneisen_parameter": 0.35, "slope_cm-1_per_GPa": 4.1, "kinetic_energy_and_motion": "O 90%; stretches W–O antisymmetrically"}], "bulk_modulus_GPa": 80, "percent_change_of_axes_for_1_percent_of_volume": {"a": 0.08, "b": 0.81, "c": 0.38}}, "structure": {"cell": {"a": 4.983, "b": 5.837, "c": 10.857, "beta": 113.33}, "sites": [["Li", "2e", 0, 0.2567, 0.25], ["Dy", "2f", 0.5, 0.6968, 0.25], ["W", "4g", 0.2659, 0.1817, 0.0185], ["O", "4g", 0.1445, 0.1089, 0.5946], ["O", "4g", 0.2259, 0.3724, 0.1374], ["O", "4g", 0.2893, 0.3711, 0.894], ["O", "4g", 0.3561, 0.0832, 0.3854]], "relaxed_in": "r²SCAN", "starting_structure": "a calculated one from the Materials Project"}, "ground_state": {"method": "r²SCAN", "program": "our DFT code", "energy_above_hull_meV_per_atom": 0, "magnetic_order_without_4f_moments": "none"}, "notes_on_the_results": {"notes": ["The lines at 40 and 77 cm⁻¹ move too unevenly on the two sides to have a single slope. Squeezing and stretching give Grüneisen parameters of 3.09 and −7.82 at 40 cm⁻¹; 3.46 and 0.58 at 77 cm⁻¹. Any other figure for such a line is the mean of the two sides', and counts as no value.", "The lowest frequency is too near zero to tell whether the crystal would distort, since for such a vibration a real one under 60 cm⁻¹ can't be told from an imaginary one.", "Its harmonic spectrum, by frozen waves, leaves it unsettled whether any mode is imaginary. The lowest came out at 12i cm⁻¹ at Γ."]}, "run_times": {"this_property": ["Our DFT code, r²SCAN relaxation in a fixed cell, 9 runs (24 atoms, 140 k-points): from 22 s (4 steps) to 57 s (7 steps) on 16 vCPUs (AMD EPYC), summing to 5.5 min.", "Our DFT code, r²SCAN DFPT Γ-point phonons with their ground state, 3 runs (24 atoms, 36 k-points): 11 to 19 min each on 16 vCPUs (Intel Xeon), summing to 44 min.", "Together these used 13 vCPU-hours."]}}